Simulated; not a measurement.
{"formula": "Na2CeHfSe4", "space_group": "P2/m", "property": "electric field gradients and quadrupole couplings", "method": {"name": "r²SCAN+rVV10", "program": "dft", "known_error": "In our tests on 74 crystals, none a known magnet or with a U, 83 quadrupole couplings lay typically 10% from the measured ones, but small ones can be far off, and in four salts with nearly degenerate d orbitals Fe's Mössbauer splittings were mostly 1.6 to 3 times too large."}, "notes": ["The gradients are for atoms at rest. Vzz is the tensor's principal value of largest size. A coupling is the size of eQVzz/h, for the isotope's tabulated quadrupole moment Q (Stone, IAEA, INDC(NDS)-0833, 2021). A site's number counts its element's sites in the structure's order.", "Spin–orbit coupling is left out, which can move the gradients at and beside Ce and Hf. In our tests it moved some heavy elements' by next to nothing, and Bi's in Bi₂Se₃ by over half.", "The gradients are those of the magnetic state, whose order, uneven filling of the orbitals or slight distortion can give a site a gradient or an asymmetry that the structure's symmetry forbids. Where it makes a site's atoms differ, the largest is given. An NQR line leaves out the hyperfine field of that order, which would split it.", "The remaining notes are on the crystal's structure and ground state.", "r²SCAN leaves the 4f electron of trivalent Ce at the Fermi level, which can make an insulator a metal. A partly filled 4f shell has several states in r²SCAN, and a calculation can end in one that is up to 0.1 eV per atom above the lowest.", "r²SCAN+rVV10 can give a metal moments that are too large, or that the real one lacks, and can choose the wrong order."], "caution": "Some of these results are doubtful; see the notes after them.", "values": {"sites": {"Na1": {"Vzz_1e21_V_per_m2": -0.12, "asymmetry": 0.8, "Vzz_axis": "at 42° to its shortest bond (to Se)", "isotope": "23Na", "quadrupole_coupling_size_MHz": 0.306, "highest_NQR_line_MHz": 0.168}, "Na2": {"Vzz_1e21_V_per_m2": 0.2, "asymmetry": 0.8, "Vzz_axis": "at 75° to its shortest bond (to Se)", "isotope": "23Na", "quadrupole_coupling_size_MHz": 0.501, "highest_NQR_line_MHz": 0.276}, "Ce": {"Vzz_1e21_V_per_m2": null}, "Hf": {"Vzz_1e21_V_per_m2": 4.97, "asymmetry": 0.97, "isotope": "177Hf", "quadrupole_coupling_size_MHz": 405, "highest_NQR_line_MHz": 78.0}, "Se1": {"Vzz_1e21_V_per_m2": 7.91, "asymmetry": 0.21}, "Se2": {"Vzz_1e21_V_per_m2": -8.15, "asymmetry": 0.24}}}, "structure": {"cell": {"a": 7.059, "b": 4.002, "c": 7.297, "beta": 108.15}, "sites": [["Na", "1a", 0, 0, 0], ["Na", "1e", 0.5, 0.5, 0], ["Ce", "1f", 0, 0.5, 0.5], ["Hf", "1g", 0.5, 0, 0.5], ["Se", "2m", 0.2711, 0, 0.7392], ["Se", "2n", 0.2782, 0.5, 0.273]], "relaxed_in": "r²SCAN+rVV10", "starting_structure": "a calculated one from the Alexandria database"}, "ground_state": {"method": "r²SCAN+rVV10", "program": "dft", "energy_above_hull_meV_per_atom": 69, "magnetic_order": "antiferromagnetic", "kind_of_order_is_decided_in_this_method": false}, "notes_on_the_results": {"notes": ["In 10²¹ V/m², Vzz comes out as −3.32 (asymmetry 0.12) at Ce. That isn't given as a value, since the f shell may be partly filled, and this calculation can't be relied on for which of its orbitals are filled.", "At Hf, Se1 and Se2, a coarser mesh of k-points may change the gradient by up to a quarter, or by 0.04 × 10²¹ V/m² where it is small.", "Where the asymmetry is near 1, Vzz's sign and axis say little.", "The remaining notes are on the crystal's structure and ground state.", "The magnetic order is undecided, since the lowest states are too close to rank with confidence."]}, "run_times": {"this_property": ["r²SCAN+rVV10 single point with electric field gradients, 2 runs (16 atoms, spin-polarised): 2.8 min (216 k-points) and 4.6 min (486 k-points) on 16 vCPUs (Intel Xeon)."]}}